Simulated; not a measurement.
{"formula": "SrAlGe3", "space_group": "I4mm", "property": "plasma frequency and Fermi velocity", "method": {"name": "r²SCAN", "program": "The DFT code and BoltzTraP2 26.3.1", "known_error": "In our tests on 28 metals, its plasma frequencies missed the measured ones by 13% in the median and were mostly too high, most of all in the magnets Fe and FeSn, at 1.7 and 2.6 times the measured."}, "notes": ["BoltzTraP2 interpolated the bands from 320 irreducible k-points. The sums over the Fermi surface are at 300 K, without spin–orbit coupling. The plasma frequency is Drude's, unscreened. All electrons are taken to have one mean free path λ, which isn't calculated. Correlations that make electrons heavier are left out."], "structure": {"cell": {"a": 4.822, "c": 9.523}, "sites": [["Sr", "2a", 0, 0, 0], ["Al", "2a", 0, 0, 0.3622], ["Ge", "2a", 0, 0, 0.6318], ["Ge", "4b", 0, 0.5, 0.2488]], "relaxed_in": "r²SCAN", "starting_structure": "a calculated one from the Alexandria database"}, "values": {"plasma_frequency_eV": 6.2, "rms_fermi_velocity_1e5_m_per_s": 10.9, "resistivity_times_mean_free_path_1e-16_ohm_m2": 15.0, "lowest_plasma_frequency_eV": 1.53, "highest_plasma_frequency_eV": 7.52, "resistivity_times_mean_free_path_along_best_axis_1e-16_ohm_m2": 10.3, "resistivity_times_mean_free_path_along_worst_axis_1e-16_ohm_m2": 161}, "ground_state": {"method": "r²SCAN", "program": "dft", "energy_above_hull_meV_per_atom": 133, "magnetic_order": "none"}, "notes_on_the_results": {"notes": ["The plasma frequency is 7.52 eV in the ab plane and 1.53 along c, with a root mean square of 6.20. On their own k-mesh, these sums have 0.27 states per eV and atom at the Fermi level.", "The resistivity times λ is 10.3 × 10⁻¹⁶ Ω m² in the ab plane and 161 along c, with a harmonic mean of 15.0.", "The remaining notes are on the crystal's structure and ground state.", "The crystal's relaxation began in space group Fmm2 with 5 atoms in the primitive cell, and ended within 0.03 Å of the higher symmetry of space group I4mm."]}, "run_times": {"this_property": ["r²SCAN single point with band energies, 3 runs (5 atoms, 400 k-points): from 18 s (bands at 136 k-points) to 34 s (bands at 320 k-points) on 4 vCPUs, summing to 75 s.", "BoltzTraP2, band interpolation and Boltzmann transport, 2 runs (5 atoms, 4 bands): 10 s (320 irreducible k-points) and 11 s (136 irreducible k-points) on 4 vCPUs.", "Together these used 6.4 vCPU-minutes."]}}